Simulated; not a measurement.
{"material": "amorphous SiO₂/largely crystalline HfO₂ with an oxide layer of 50% P and 50% U", "family": "dipole layers between amorphous silica and largely crystalline hafnia", "design": {"dopant": "U", "codopant": "P", "share": 50}, "added_cations_1e14_per_cm2": {"P": 3.63, "U": 3.63}, "method": "Learned potentials made this structure. NEP89 quenched the two films, and PET-MAD relaxed them, and then, with every mass set to 25 u, melted the middle of the stack at 5000 K, held it at 3200 K for 4.5 ps, cooled it to 1400 K in 9 ps and then to 100 K, and relaxed it. r²SCAN at 500 eV (PAW, Γ point, dipole correction) then relaxed it for up to 12 steps, towards 0.12 eV/Å. Atoms tagged 0 stayed where the potentials put them, and those tagged 2 moved as one body. The undoped stacks' and crystalline oxides' values were calculated beforehand in the DFT code, with the same PAW files. A threshold shift is the vacuum step of a blank, which is the same stack with a layer of HfO₂, less this stack's. In trials with P alone, no chain of bonds joined the silica to the hafnia in 3 of 16 cells. The shift of such a cell is that of two separate faces with the oxide between them, and not of a bonded gate stack.", "check_against_measurements": "This method missed its check: for six elements, differences between mean shifts were 0.32 V off, where 0.25 was allowed and predicting no change gives 0.44. That supports a large change's direction, and not its size. The other quantities are unchecked. No measured shift was compared for P. No measured shift was compared for U.", "limits": "There is no silicon channel, gate metal or fixed charge, and the layer was put at the interface by hand. The potentials have no explicit long-range electrostatics. PET-MAD's energies favour large dipoles more than r²SCAN's do, so it probably exaggerates differences between layers. The slab's free faces can set its gap. The melt's height is fixed by an assumed volume for each oxide, which the added thickness mostly repeats.", "note": "This is one small glass. Its step scatters from glass to glass by 0.6 to 1.2 V, depending on the layer, so only the mean of many is a prediction. A state's shares are as the DFT code divides it among the atoms, and another division would give other shares.", "zero_of_the_shifts": "The blank only adds HfO₂ to HfO₂, which should shift nothing, yet its vacuum step lies 0.26 ± 0.05 V from that of the stack with no layer, for an unknown cause. So the zero of these shifts is unsure by about that much, and those from the blank were mostly more negative than the measured ones.", "threshold_shift_of_all_cells_V": {"mean": -0.467, "standard_error": 0.073, "cells": 119, "mean_from_the_stack_with_no_layer": -0.19}, "r2SCAN": {"vacuum_step_hafnia_less_silica_eV": -1.221, "slab_gap_eV": 1.447, "highest_filled_state_shares": {"O": 0.95, "Si": 0.0, "Hf": 0.05, "U": 0.0, "P": 0.0}, "lowest_empty_state_shares": {"O": 0.11, "Si": 0.0, "Hf": 0.0, "U": 0.88, "P": 0.0}, "threshold_shift_V": 0.076, "largest_force_left_eV_per_angstrom": 1.555, "dopants": {"P": {"effective_coordination_number": 3.95, "oxygen_bond_angstrom": 1.537, "share_of_its_oxygens_on_Si": 0.13, "share_of_its_oxygens_on_Hf": 0.47}, "U": {"effective_coordination_number": 5.06, "oxygen_bond_angstrom": 2.061, "share_of_its_oxygens_on_Si": 0.05, "share_of_its_oxygens_on_Hf": 0.55}}, "Si_O_Si_bridges": 45, "oxygens_on_one_Si": 6, "O_O_bonds": 0}, "structure_from_the_learned_potentials": {"cell_angstrom": [10.5, 10.5, 31.0], "elements": "O O O O O O O O O Si O O Si Si O Si Si Si O O O O O O O Si O O O O O Si O O O O O O O O O O Si Si Si O Si O O O Si O O O Si Si O O Si Si Si O Si O Si Si O O Si O Si Si O Hf O O Hf Hf Hf O O Hf Hf O O O O Hf O O O O Hf Hf Hf Hf Hf O O O O Hf Hf O O O Hf O Hf O O O Hf Hf O O Hf O O Hf O Hf O O O Hf Hf O O O O O O Hf O O O O O O O O O O O U O O O O P O O U O O O O P O O O U O P O P O O O O O U O", "tags": "011011101101010001010010001001110010000111001101111111010001000001001111211122121221111211221111112221122222122211212222221212211111221222121111111111111111111111111111111111", "positions_angstrom": [[2.528, 2.356, 8.041], [0.578, 8.924, 10.309], [5.787, 9.223, 10.554], [9.384, 2.866, 5.769], [0.503, 2.135, 12.852], [10.476, 4.663, 12.419], [8.54, 8.288, 15.608], [5.701, 1.542, 8.427], [4.261, 1.206, 10.528], [1.834, 7.955, 10.19], [9.777, 0.232, 6.038], [1.27, 6.635, 11.046], [1.121, 2.605, 8.815], [9.902, 7.47, 16.057], [4.651, 5.591, 5.499], [5.046, 5.304, 8.653], [5.757, 1.38, 6.814], [9.796, 9.816, 10.066], [10.267, 6.33, 7.854], [8.517, 2.746, 12.551], [6.161, 8.542, 8.156], [0.676, 4.146, 8.659], [4.541, 9.962, 12.552], [8.3, 8.687, 6.487], [2.06, 7.514, 8.639], [2.782, 2.344, 6.423], [2.141, 0.41, 11.874], [6.246, 7.569, 5.713], [6.214, 5.723, 7.621], [8.587, 9.257, 10.94], [10.135, 0.738, 10.743], [10.319, 5.92, 11.43], [2.756, 3.814, 5.735], [6.211, 10.37, 6.339], [6.761, 2.226, 10.635], [10.495, 1.789, 7.974], [9.468, 9.701, 8.493], [2.093, 6.323, 6.33], [4.251, 1.66, 6.201], [3.106, 8.918, 10.594], [1.435, 2.413, 10.365], [7.288, 7.146, 10.304], [6.706, 8.83, 6.659], [8.045, 3.649, 6.355], [3.56, 10.377, 11.297], [3.144, 10.368, 16.735], [3.29, 5.213, 6.317], [6.948, 8.358, 12.671], [1.793, 10.233, 14.683], [4.9, 6.665, 9.561], [0.923, 1.389, 11.5], [5.182, 3.898, 9.547], [6.963, 0.471, 12.503], [9.275, 6.982, 12.122], [1.117, 7.121, 7.368], [7.111, 2.062, 12.192], [1.428, 1.684, 5.774], [7.371, 4.934, 5.527], [9.78, 4.975, 8.62], [9.914, 3.316, 13.173], [6.162, 5.963, 6.016], [6.855, 2.518, 6.378], [9.676, 9.382, 6.922], [8.59, 4.231, 7.795], [10.389, 1.69, 6.342], [6.0, 7.892, 9.625], [3.717, 4.89, 7.848], [0.492, 8.458, 6.677], [6.089, 9.651, 12.132], [9.47, 5.369, 10.142], [5.366, 2.263, 9.814], [8.053, 7.862, 11.555], [3.606, 8.987, 25.501], [10.227, 1.43, 18.408], [6.706, 9.957, 16.042], [2.028, 4.419, 20.403], [1.857, 2.586, 25.071], [1.858, 7.835, 25.068], [10.491, 4.35, 20.087], [7.109, 6.546, 25.437], [8.763, 3.197, 20.673], [3.606, 5.171, 23.97], [5.358, 7.834, 25.069], [2.001, 3.317, 15.251], [4.965, 8.584, 17.71], [7.112, 5.388, 21.829], [3.765, 7.101, 20.031], [0.111, 10.422, 23.97], [0.916, 10.436, 18.936], [4.071, 5.019, 21.718], [0.105, 3.737, 25.494], [5.356, 9.302, 23.681], [1.882, 0.545, 20.886], [5.131, 0.951, 20.995], [5.378, 6.953, 21.27], [0.579, 8.323, 19.225], [0.305, 4.295, 16.339], [7.195, 7.922, 21.429], [0.108, 6.547, 25.437], [3.609, 1.297, 25.443], [1.858, 4.051, 23.679], [7.436, 9.414, 19.975], [3.736, 9.05, 19.272], [8.86, 9.306, 23.677], [1.86, 1.324, 23.489], [8.861, 6.576, 23.483], [8.857, 2.584, 25.064], [0.108, 8.989, 25.495], [9.054, 1.342, 21.399], [7.105, 3.735, 25.49], [5.354, 1.322, 23.483], [7.109, 1.296, 25.434], [8.82, 6.686, 21.397], [2.814, 5.835, 18.602], [5.357, 6.574, 23.486], [4.962, 4.343, 14.818], [5.356, 2.585, 25.064], [8.857, 4.054, 23.676], [8.863, 1.326, 23.481], [0.107, 5.17, 23.969], [1.86, 6.573, 23.486], [7.108, 10.419, 23.968], [0.089, 0.12, 21.864], [3.608, 3.738, 25.497], [7.051, 3.416, 18.162], [7.106, 5.171, 23.969], [3.608, 10.42, 23.975], [8.778, 5.54, 19.707], [7.211, 0.254, 21.673], [0.616, 7.65, 14.967], [9.382, 8.307, 20.281], [3.582, 0.056, 21.951], [1.86, 9.299, 23.677], [8.859, 7.837, 25.065], [6.077, 2.761, 20.814], [3.607, 6.546, 25.441], [0.108, 1.296, 25.441], [5.355, 4.052, 23.675], [5.344, 9.062, 20.506], [7.108, 8.987, 25.494], [6.104, 6.077, 19.629], [10.329, 5.338, 21.834], [3.589, 0.544, 19.573], [10.498, 8.452, 17.229], [10.301, 3.532, 18.131], [6.984, 4.296, 19.933], [1.895, 5.239, 16.99], [4.331, 1.882, 14.495], [4.487, 6.144, 17.307], [6.373, 7.423, 16.14], [5.452, 3.032, 14.425], [0.47, 2.146, 20.282], [0.866, 6.316, 19.306], [6.586, 1.495, 17.211], [4.769, 1.897, 17.154], [8.863, 0.41, 19.646], [9.836, 3.587, 14.733], [6.644, 2.433, 15.24], [3.477, 3.983, 20.724], [2.424, 7.962, 17.905], [3.5, 2.544, 21.225], [6.265, 0.498, 19.143], [2.027, 8.843, 15.954], [9.656, 5.94, 16.366], [7.322, 8.666, 16.501], [8.5, 1.293, 17.2], [4.876, 7.446, 16.683], [3.959, 7.85, 15.52], [4.113, 4.241, 19.338], [0.971, 1.533, 16.78], [2.019, 8.985, 20.488], [7.682, 8.65, 17.984], [2.697, 1.664, 15.774], [5.925, 2.919, 12.93]]}, "structure_after_r2SCAN": {"cell_angstrom": [10.5, 10.5, 31.0], "elements": "O O O O O O O O O Si O O Si Si O Si Si Si O O O O O O O Si O O O O O Si O O O O O O O O O O Si Si Si O Si O O O Si O O O Si Si O O Si Si Si O Si O Si Si O O Si O Si Si O Hf O O Hf Hf Hf O O Hf Hf O O O O Hf O O O O Hf Hf Hf Hf Hf O O O O Hf Hf O O O Hf O Hf O O O Hf Hf O O Hf O O Hf O Hf O O O Hf Hf O O O O O O Hf O O O O O O O O O O O U O O O O P O O U O O O O P O O O U O P O P O O O O O U O", "tags": "011011101101010001010010001001110010000111001101111111010001000001001111211122121221111211221111112221122222122211212222221212211111221222121111111111111111111111111111111111", "positions_angstrom": [[2.528, 2.356, 8.041], [0.538, 8.884, 10.304], [5.771, 9.215, 10.54], [9.384, 2.866, 5.769], [0.404, 2.138, 12.84], [10.405, 4.661, 12.454], [8.446, 8.118, 15.736], [5.701, 1.542, 8.427], [4.214, 1.199, 10.512], [1.805, 7.934, 10.196], [9.777, 0.232, 6.038], [1.241, 6.609, 11.052], [1.121, 2.605, 8.815], [9.965, 7.576, 16.097], [4.651, 5.591, 5.499], [5.046, 5.304, 8.653], [5.757, 1.38, 6.814], [9.777, 9.804, 10.066], [10.267, 6.33, 7.854], [8.417, 2.794, 12.636], [6.161, 8.542, 8.156], [0.676, 4.146, 8.659], [4.517, 9.962, 12.529], [8.3, 8.687, 6.487], [2.06, 7.514, 8.639], [2.782, 2.344, 6.423], [2.106, 0.422, 11.903], [6.246, 7.569, 5.713], [6.214, 5.723, 7.621], [8.559, 9.255, 10.936], [10.116, 0.72, 10.748], [10.284, 5.91, 11.444], [2.756, 3.814, 5.735], [6.211, 10.37, 6.339], [6.677, 2.261, 10.696], [10.495, 1.789, 7.974], [9.468, 9.701, 8.493], [2.093, 6.323, 6.33], [4.251, 1.66, 6.201], [3.06, 8.917, 10.608], [1.409, 2.392, 10.365], [7.282, 7.139, 10.301], [6.706, 8.83, 6.659], [8.045, 3.649, 6.355], [3.51, 10.378, 11.3], [3.167, 10.86, 17.048], [3.29, 5.213, 6.317], [6.92, 8.356, 12.664], [1.715, 10.871, 15.087], [4.89, 6.664, 9.562], [0.883, 1.392, 11.514], [5.162, 3.896, 9.544], [6.928, 0.466, 12.515], [9.254, 6.986, 12.133], [1.117, 7.121, 7.368], [7.055, 2.059, 12.233], [1.428, 1.684, 5.774], [7.371, 4.934, 5.527], [9.78, 4.975, 8.62], [9.856, 3.316, 13.225], [6.162, 5.963, 6.016], [6.855, 2.518, 6.378], [9.676, 9.382, 6.922], [8.59, 4.231, 7.795], [10.389, 1.69, 6.342], [5.996, 7.883, 9.617], [3.717, 4.89, 7.848], [0.492, 8.458, 6.677], [6.057, 9.642, 12.114], [9.455, 5.356, 10.146], [5.318, 2.26, 9.806], [8.034, 7.862, 11.554], [3.709, 9.031, 25.629], [10.331, 1.552, 18.484], [6.872, 10.055, 16.212], [2.124, 4.604, 20.439], [1.96, 2.631, 25.199], [1.96, 7.88, 25.196], [10.557, 4.482, 20.103], [7.212, 6.59, 25.565], [8.862, 3.265, 20.762], [3.709, 5.216, 24.098], [5.46, 7.879, 25.197], [1.95, 3.432, 14.971], [4.89, 8.862, 17.872], [7.197, 5.416, 21.941], [3.711, 7.299, 20.213], [0.213, 10.466, 24.098], [0.89, 10.363, 18.25], [4.132, 5.159, 21.859], [0.208, 3.781, 25.622], [5.459, 9.346, 23.809], [2.083, 0.918, 21.326], [5.306, 1.026, 21.142], [5.378, 7.084, 21.395], [0.556, 8.467, 19.307], [0.32, 4.235, 16.411], [7.228, 7.978, 21.562], [0.211, 6.592, 25.565], [3.711, 1.341, 25.571], [1.96, 4.095, 23.807], [7.536, 9.439, 20.088], [3.701, 9.266, 19.479], [8.962, 9.35, 23.805], [1.962, 1.368, 23.617], [8.963, 6.621, 23.611], [8.96, 2.629, 25.192], [0.211, 9.033, 25.623], [9.116, 1.421, 21.508], [7.207, 3.779, 25.618], [5.457, 1.367, 23.611], [7.211, 1.34, 25.562], [8.876, 6.743, 21.55], [2.837, 5.931, 18.684], [5.46, 6.618, 23.614], [4.735, 3.78, 15.163], [5.458, 2.63, 25.192], [8.959, 4.098, 23.804], [8.966, 1.37, 23.609], [0.209, 5.215, 24.097], [1.962, 6.617, 23.614], [7.21, 10.463, 24.096], [0.216, 0.333, 22.016], [3.71, 3.782, 25.625], [7.101, 3.485, 18.297], [7.209, 5.215, 24.097], [3.71, 10.464, 24.102], [8.792, 5.644, 19.822], [7.33, 0.309, 21.784], [0.639, 8.226, 15.171], [9.418, 8.37, 20.454], [3.755, 0.103, 22.11], [1.963, 9.344, 23.805], [8.961, 7.882, 25.193], [6.151, 2.854, 21.03], [3.71, 6.59, 25.569], [0.21, 1.34, 25.569], [5.458, 4.096, 23.802], [5.417, 9.213, 20.605], [7.21, 9.031, 25.622], [6.101, 6.204, 19.776], [10.409, 5.395, 21.901], [3.689, 0.771, 19.803], [10.286, 8.382, 17.446], [10.067, 3.692, 18.211], [7.032, 4.388, 20.07], [2.114, 4.616, 17.395], [4.433, 1.467, 14.626], [4.277, 6.457, 17.294], [6.146, 7.651, 16.192], [5.448, 2.639, 14.546], [0.652, 2.234, 20.279], [0.903, 6.425, 19.298], [6.738, 1.561, 17.366], [4.948, 2.073, 17.355], [9.047, 0.425, 19.774], [9.819, 3.576, 14.795], [6.747, 2.28, 15.28], [3.535, 4.124, 20.868], [2.363, 8.199, 18.058], [3.457, 2.709, 21.442], [6.446, 0.612, 19.271], [1.841, 9.494, 16.37], [10.017, 6.025, 16.238], [7.299, 8.673, 16.63], [8.646, 1.357, 17.292], [4.665, 7.821, 16.77], [3.72, 8.363, 15.704], [4.26, 4.343, 19.526], [1.136, 2.153, 16.977], [1.884, 9.47, 20.492], [7.602, 8.595, 18.126], [2.953, 2.249, 16.02], [5.829, 2.844, 13.061]]}, "run_times": ["melt and quench of 2 cells with the learned potential PET-MAD, 64 runs (174 atoms): 2,369 to 5,615 s each on 4 vCPUs (AMD EPYC, Intel Xeon).", "r²SCAN relaxation, 128 runs (174 atoms): 483 to 8,116 s each on 16 vCPUs (AMD EPYC, Intel Xeon).", "HSE06 single point, 4 runs (174 atoms): 619 to 844 s each on 16 vCPUs (AMD EPYC)."]}